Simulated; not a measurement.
{"material": "amorphous SiO₂/largely crystalline HfO₂ with an oxide layer of 50% Al and 50% Po", "family": "dipole layers between amorphous silica and largely crystalline hafnia", "design": {"dopant": "Al", "codopant": "Po", "share": 50}, "added_cations_1e14_per_cm2": {"Al": 3.63, "Po": 3.63}, "method": "Learned potentials made this structure. NEP89 quenched the two films, and PET-MAD relaxed them, and then, with every mass set to 25 u, melted the middle of the stack at 5000 K, held it at 3200 K for 4.5 ps, cooled it to 1400 K in 9 ps and then to 100 K, and relaxed it. r²SCAN at 500 eV (PAW, Γ point, dipole correction) then relaxed it for up to 12 steps, towards 0.12 eV/Å. Atoms tagged 0 stayed where the potentials put them, and those tagged 2 moved as one body. The undoped stacks' and crystalline oxides' values were calculated beforehand in the DFT code, with the same PAW files. A threshold shift is the vacuum step of a blank, which is the same stack with a layer of HfO₂, less this stack's.", "check_against_measurements": "This method missed its check: for six elements, differences between mean shifts were 0.32 V off, where 0.25 was allowed and predicting no change gives 0.44. That supports a large change's direction, and not its size. The other quantities are unchecked. Measured with Al alone, in other stacks: +40 mV for each 10¹⁴/cm² (Suarez-Segovia et al., IEEE Electron Device Letters), and +0.12 V for 0.56 nm of its oxide (Zheng et al., IEEE Transactions on Electron Devices, 2022). No measured shift was compared for Po.", "limits": "There is no silicon channel, gate metal or fixed charge, and the layer was put at the interface by hand. The potentials have no explicit long-range electrostatics. PET-MAD's energies favour large dipoles more than r²SCAN's do, so it probably exaggerates differences between layers. The slab's free faces can set its gap. The melt's height is fixed by an assumed volume for each oxide, which the added thickness mostly repeats.", "note": "This is one small glass. Its step scatters from glass to glass by 0.6 to 1.2 V, depending on the layer, so only the mean of many is a prediction. A state's shares are as the DFT code divides it among the atoms, and another division would give other shares.", "zero_of_the_shifts": "The blank only adds HfO₂ to HfO₂, which should shift nothing, yet its vacuum step lies 0.26 ± 0.05 V from that of the stack with no layer, for an unknown cause. So the zero of these shifts is unsure by about that much, and those from the blank were mostly more negative than the measured ones.", "threshold_shift_of_all_cells_V": {"mean": -0.625, "standard_error": 0.078, "cells": 123, "mean_from_the_stack_with_no_layer": -0.358}, "r2SCAN": {"vacuum_step_hafnia_less_silica_eV": -0.053, "slab_gap_eV": 3.039, "highest_filled_state_shares": {"O": 0.95, "Si": 0.0, "Hf": 0.04, "Po": 0.0, "Al": 0.0}, "lowest_empty_state_shares": {"O": 0.47, "Si": 0.04, "Hf": 0.0, "Po": 0.48, "Al": 0.0}, "threshold_shift_V": -0.721, "largest_force_left_eV_per_angstrom": 0.064, "dopants": {"Al": {"effective_coordination_number": 4.4, "oxygen_bond_angstrom": 1.805, "share_of_its_oxygens_on_Si": 0.47, "share_of_its_oxygens_on_Hf": 0.53}, "Po": {"effective_coordination_number": 3.34, "oxygen_bond_angstrom": 2.042, "share_of_its_oxygens_on_Si": 0.42, "share_of_its_oxygens_on_Hf": 0.33}}, "Si_O_Si_bridges": 42, "oxygens_on_one_Si": 12, "O_O_bonds": 0}, "structure_from_the_learned_potentials": {"cell_angstrom": [10.5, 10.5, 29.0], "elements": "O O O O O O Si O O O O Si O Si O O O O O O Si Si O O O Si O O Si Si O O Si O O O Si Si O O O Si O Si O Si O O O O O Si Si Si O O Si Si O Si O Si O Si O O O Si O O O Si O O O Hf O O O Hf Hf Hf O O O Hf Hf O O O O O O O O O O O Hf O O Hf O Hf O Hf O O Hf Hf O O Hf O O Hf Hf Hf O O O O O Hf Hf Hf O O O O O O Hf O O O Hf Hf O O Hf Hf O O O Po O O Al Po Al Al O O O O O O Po Po O O O Al O O", "tags": "1000110101101101010001000110101111010011010010111001100011011011001000101211222212112122121222211111122121122121211221122221211112122112111222121111111111111111111111", "positions_angstrom": [[10.191, 5.115, 12.179], [0.661, 9.747, 8.18], [6.392, 0.08, 5.915], [7.056, 6.276, 7.804], [9.287, 1.239, 11.819], [6.634, 4.467, 9.775], [3.548, 4.322, 8.426], [1.279, 0.574, 12.663], [1.014, 5.761, 5.557], [1.985, 9.299, 10.793], [5.079, 9.48, 13.121], [2.032, 4.522, 5.856], [2.396, 4.995, 11.906], [7.153, 9.354, 9.894], [0.21, 8.219, 6.062], [8.635, 2.139, 9.477], [8.786, 9.761, 6.904], [3.667, 5.409, 9.617], [6.623, 9.384, 8.329], [3.448, 2.837, 9.074], [7.683, 5.137, 8.735], [4.049, 9.224, 14.436], [4.848, 4.446, 7.457], [6.923, 8.059, 5.979], [3.56, 4.6, 5.204], [10.333, 6.059, 9.492], [4.256, 6.787, 11.89], [0.083, 6.417, 7.968], [1.59, 10.204, 9.473], [8.781, 2.547, 7.929], [8.698, 8.955, 10.295], [4.886, 4.212, 11.655], [1.589, 9.472, 12.391], [7.629, 1.126, 16.197], [0.452, 0.403, 5.801], [0.924, 2.901, 11.758], [10.4, 6.648, 6.358], [6.131, 1.59, 6.482], [0.75, 4.779, 9.868], [8.557, 7.348, 12.385], [1.228, 3.154, 5.407], [0.924, 4.466, 11.46], [7.602, 1.926, 7.041], [0.953, 1.858, 6.368], [0.146, 7.292, 10.48], [5.069, 4.354, 5.85], [8.753, 5.811, 9.741], [6.148, 8.325, 10.655], [7.087, 2.65, 11.613], [2.431, 1.623, 6.977], [10.278, 2.245, 7.422], [0.404, 1.422, 11.577], [8.007, 1.574, 10.85], [3.51, 1.493, 8.169], [5.62, 2.829, 5.53], [5.017, 1.381, 7.635], [0.173, 6.316, 15.198], [6.48, 4.123, 11.371], [8.871, 6.285, 5.872], [3.816, 5.364, 11.23], [0.719, 0.931, 10.075], [7.275, 6.494, 6.213], [7.184, 5.116, 12.428], [9.593, 8.118, 11.4], [2.263, 4.556, 7.468], [8.531, 4.134, 7.797], [7.024, 0.346, 10.513], [10.399, 9.663, 6.734], [6.222, 5.468, 5.458], [3.064, 0.186, 8.978], [2.622, 9.016, 13.555], [7.186, 9.444, 6.794], [4.844, 7.95, 15.134], [3.942, 10.178, 23.784], [9.355, 9.175, 17.898], [9.157, 8.04, 19.706], [9.178, 2.532, 21.782], [7.438, 7.738, 23.738], [7.444, 10.181, 23.787], [5.689, 3.779, 23.366], [5.738, 2.75, 19.628], [7.44, 1.121, 22.262], [0.219, 0.565, 16.289], [7.376, 1.43, 20.191], [3.939, 2.486, 23.734], [0.352, 0.04, 18.345], [3.944, 6.366, 22.261], [9.191, 0.002, 21.973], [0.236, 5.272, 16.478], [3.938, 4.929, 23.792], [0.369, 9.156, 19.921], [2.184, 2.525, 21.781], [0.444, 4.925, 23.796], [9.186, 7.779, 21.781], [5.693, 0.003, 21.969], [0.26, 3.851, 19.714], [7.403, 9.005, 16.396], [3.966, 9.197, 19.925], [2.211, 2.754, 19.604], [7.484, 3.934, 19.82], [5.698, 1.272, 18.192], [5.693, 9.031, 23.359], [5.687, 2.529, 21.778], [3.901, 5.34, 18.429], [7.439, 4.93, 23.796], [9.042, 2.688, 19.638], [10.078, 7.74, 15.596], [0.434, 2.483, 23.737], [9.188, 3.78, 23.371], [5.649, 8.044, 19.679], [5.692, 5.25, 21.977], [9.083, 1.172, 18.356], [7.441, 6.369, 22.266], [2.169, 9.546, 18.166], [3.972, 6.632, 20.131], [2.194, 9.028, 23.359], [0.445, 6.363, 22.264], [7.346, 0.014, 17.91], [2.495, 1.565, 17.722], [2.2, 7.775, 21.774], [7.433, 2.487, 23.739], [3.948, 7.736, 23.732], [9.192, 5.253, 21.984], [2.172, 8.111, 19.694], [3.94, 1.117, 22.259], [0.562, 5.45, 18.5], [0.413, 6.644, 20.181], [4.076, 2.811, 15.249], [0.624, 1.331, 19.979], [0.449, 7.734, 23.731], [9.301, 5.451, 14.601], [2.192, 5.247, 21.974], [9.192, 9.032, 23.364], [3.865, 10.35, 15.576], [7.37, 6.627, 20.053], [0.442, 10.174, 23.79], [7.314, 5.406, 18.281], [3.961, 0.07, 18.382], [1.598, 3.565, 15.098], [2.189, 10.499, 21.97], [0.44, 1.115, 22.264], [2.19, 3.779, 23.367], [5.526, 6.794, 18.071], [5.693, 7.778, 21.774], [1.55, 6.26, 14.415], [2.461, 1.672, 15.548], [3.831, 1.33, 20.035], [5.668, 4.227, 18.132], [8.773, 5.662, 12.919], [9.158, 0.825, 15.012], [8.742, 7.827, 16.722], [9.421, 4.145, 15.939], [9.242, 6.672, 18.198], [0.068, 8.883, 12.457], [8.743, 4.018, 17.567], [9.435, 2.789, 14.857], [7.402, 9.161, 19.587], [2.149, 6.721, 18.277], [5.963, 7.7, 12.589], [3.188, 4.794, 14.699], [3.951, 3.842, 19.921], [7.378, 6.572, 16.485], [2.183, 4.205, 18.197], [5.98, 7.85, 16.57], [5.437, 9.237, 17.831], [3.797, 5.527, 16.408]]}, "structure_after_r2SCAN": {"cell_angstrom": [10.5, 10.5, 29.0], "elements": "O O O O O O Si O O O O Si O Si O O O O O O Si Si O O O Si O O Si Si O O Si O O O Si Si O O O Si O Si O Si O O O O O Si Si Si O O Si Si O Si O Si O Si O O O Si O O O Si O O O Hf O O O Hf Hf Hf O O O Hf Hf O O O O O O O O O O O Hf O O Hf O Hf O Hf O O Hf Hf O O Hf O O Hf Hf Hf O O O O O Hf Hf Hf O O O O O O Hf O O O Hf Hf O O Hf Hf O O O Po O O Al Po Al Al O O O O O O Po Po O O O Al O O", "tags": "1000110101101101010001000110101111010011010010111001100011011011001000101211222212112122121222211111122121122121211221122221211112122112111222121111111111111111111111", "positions_angstrom": [[9.97, 4.851, 12.088], [0.661, 9.747, 8.18], [6.392, 0.08, 5.915], [7.056, 6.276, 7.804], [9.277, 1.348, 11.813], [6.573, 4.436, 9.689], [3.548, 4.322, 8.426], [1.215, 0.522, 12.627], [1.014, 5.761, 5.557], [1.889, 9.255, 10.732], [4.819, 9.465, 13.094], [2.032, 4.522, 5.856], [2.223, 5.106, 11.825], [7.111, 9.313, 9.894], [0.21, 8.219, 6.062], [8.616, 2.139, 9.466], [8.786, 9.761, 6.904], [3.594, 5.45, 9.578], [6.623, 9.384, 8.329], [3.448, 2.837, 9.074], [7.683, 5.137, 8.735], [3.71, 9.156, 14.337], [4.848, 4.446, 7.457], [6.923, 8.059, 5.979], [3.56, 4.6, 5.204], [10.312, 6.008, 9.474], [4.194, 6.738, 11.888], [0.083, 6.417, 7.968], [1.576, 10.218, 9.451], [8.781, 2.547, 7.929], [8.648, 8.812, 10.145], [4.702, 4.131, 11.533], [1.407, 9.42, 12.296], [6.942, 1.011, 16.046], [0.452, 0.403, 5.801], [1.055, 2.862, 11.754], [10.4, 6.648, 6.358], [6.131, 1.59, 6.482], [0.65, 4.669, 9.808], [8.466, 7.259, 12.279], [1.228, 3.154, 5.407], [0.814, 4.402, 11.409], [7.602, 1.926, 7.041], [0.953, 1.858, 6.368], [0.142, 7.182, 10.525], [5.069, 4.354, 5.85], [8.727, 5.809, 9.745], [6.081, 8.364, 10.713], [6.972, 2.633, 11.54], [2.431, 1.623, 6.977], [10.278, 2.245, 7.422], [0.394, 1.434, 11.559], [7.983, 1.594, 10.841], [3.51, 1.493, 8.169], [5.62, 2.829, 5.53], [5.017, 1.381, 7.635], [-0.365, 6.299, 15.1], [6.305, 4.078, 11.265], [8.871, 6.285, 5.872], [3.689, 5.362, 11.194], [0.705, 0.945, 10.054], [7.275, 6.494, 6.213], [6.942, 5.146, 12.272], [9.492, 8.031, 11.313], [2.263, 4.556, 7.468], [8.531, 4.134, 7.797], [7.09, 0.291, 10.558], [10.399, 9.663, 6.734], [6.222, 5.468, 5.458], [3.064, 0.186, 8.978], [2.364, 8.818, 13.422], [7.186, 9.444, 6.794], [4.415, 7.816, 14.963], [3.247, 10.05, 23.632], [8.715, 9.073, 17.754], [8.498, 7.939, 19.575], [8.484, 2.403, 21.631], [6.744, 7.61, 23.587], [6.749, 10.053, 23.635], [4.995, 3.651, 23.215], [5.067, 2.627, 19.483], [6.746, 0.992, 22.11], [-0.396, 0.556, 16.138], [6.696, 1.299, 20.018], [3.245, 2.357, 23.582], [-0.319, -0.073, 18.2], [3.25, 6.237, 22.109], [8.497, -0.127, 21.821], [-0.307, 5.248, 16.356], [3.244, 4.8, 23.64], [-0.298, 9.058, 19.784], [1.49, 2.397, 21.629], [-0.25, 4.797, 23.644], [8.492, 7.651, 21.629], [4.999, -0.126, 21.817], [-0.404, 3.732, 19.624], [6.78, 8.887, 16.271], [3.295, 9.071, 19.783], [1.545, 2.636, 19.478], [6.836, 3.803, 19.641], [5.019, 1.151, 18.044], [4.999, 8.902, 23.207], [4.992, 2.4, 21.626], [3.226, 5.219, 18.318], [6.745, 4.802, 23.644], [8.393, 2.56, 19.508], [9.473, 7.7, 15.464], [-0.26, 2.355, 23.585], [8.494, 3.652, 23.219], [4.983, 7.913, 19.543], [4.998, 5.121, 21.825], [8.415, 1.065, 18.196], [6.746, 6.24, 22.114], [1.5, 9.442, 18.006], [3.307, 6.514, 19.971], [1.5, 8.899, 23.207], [-0.25, 6.234, 22.112], [6.674, -0.077, 17.788], [1.901, 1.473, 17.573], [1.506, 7.646, 21.622], [6.739, 2.359, 23.587], [3.254, 7.608, 23.58], [8.498, 5.125, 21.832], [1.494, 8.004, 19.551], [3.246, 0.988, 22.107], [-0.136, 5.319, 18.401], [-0.285, 6.539, 20.037], [3.482, 2.767, 15.223], [-0.054, 1.219, 19.809], [-0.245, 7.605, 23.579], [8.836, 5.39, 14.449], [1.498, 5.119, 21.822], [8.497, 8.904, 23.212], [3.403, 10.284, 15.43], [6.698, 6.494, 19.898], [-0.252, 10.046, 23.638], [6.664, 5.281, 18.142], [3.306, -0.066, 18.257], [0.966, 3.422, 15.014], [1.495, 10.371, 21.818], [-0.254, 0.987, 22.112], [1.496, 3.651, 23.215], [4.911, 6.657, 17.928], [4.999, 7.65, 21.622], [1.001, 6.222, 14.291], [1.919, 1.564, 15.455], [3.155, 1.207, 19.894], [5.003, 4.108, 17.995], [8.563, 5.557, 12.733], [8.508, 0.789, 14.922], [8.123, 7.719, 16.594], [8.895, 4.099, 15.799], [8.586, 6.587, 18.054], [-0.144, 8.95, 12.324], [8.226, 3.972, 17.437], [8.736, 2.735, 14.735], [6.734, 9.033, 19.429], [1.459, 6.6, 18.162], [5.777, 7.74, 12.619], [2.554, 4.688, 14.64], [3.282, 3.724, 19.783], [6.778, 6.436, 16.324], [1.504, 4.088, 18.072], [5.402, 7.712, 16.473], [4.774, 9.097, 17.69], [3.136, 5.492, 16.293]]}, "run_times": ["melt and quench of 2 cells with the learned potential PET-MAD, 64 runs (166 atoms): 2,505 to 5,119 s each on 4 vCPUs (AMD EPYC, Intel Xeon).", "r²SCAN relaxation, 127 runs (166 atoms): 404 to 3,787 s each on 16 vCPUs (AMD EPYC, Intel Xeon).", "HSE06 single point, 4 runs (166 atoms): 652 to 1,815 s each on 16 vCPUs (AMD EPYC, Intel Xeon)."]}